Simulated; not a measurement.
{"formula": "CsNO3", "space_group": "P3_1", "property": "relaxed structure and ground state", "method": {"name": "rev-vdW-DF2", "program": "VASP 6.6.1", "in_general": "The crystal is relaxed with density functional theory in VASP, a plane-wave PAW code, using rev-vdW-DF2, a nonlocal van der Waals functional, with spin. DFT starts from a learned potential's guess (PET-MAD or PET-OMat) where that lies near the starting structure, and from the starting structure too where the guess goes far. A few collinear magnetic orders are tried wherever a moment survives, and the relaxation keeps the starting symmetry unless such an order lowers it. All this is at 0 K, for perfectly ordered crystals, without zero-point energy, spin–orbit coupling or a Hubbard U. VASP gives the energies, forces and stresses, and our own optimiser moves the atoms and the cell, with the stress corrected for the finite cutoff."}, "values": {"volume_Å3_per_atom": 17.37, "density_g_per_cm3": 3.73, "formation_energy_eV_per_atom": -1.122, "band_gap_eV": 3.36, "least_direct_gap_eV": 3.38, "magnetic_order": "none"}, "structure": {"cell": {"a": 10.836, "c": 7.685}, "sites": [["Cs", "3a", 0.0978, 0.2199, 0], ["Cs", "3a", 0.1107, 0.555, 0.3485], ["Cs", "3a", 0.4463, 0.2309, 0.3705], ["N", "3a", 0.0965, 0.8968, 0.1361], ["N", "3a", 0.1346, 0.5969, 0.8231], ["N", "3a", 0.466, 0.2254, 0.9022], ["O", "3a", 0.0135, 0.237, 0.4302], ["O", "3a", 0.0675, 0.8153, 0.2653], ["O", "3a", 0.0741, 0.4655, 0.7944], ["O", "3a", 0.1011, 0.6465, 0.9525], ["O", "3a", 0.1114, 0.1067, 0.3764], ["O", "3a", 0.2321, 0.6834, 0.7205], ["O", "3a", 0.4189, 0.3073, 0.9411], ["O", "3a", 0.423, 0.1472, 0.7691], ["O", "3a", 0.5595, 0.2217, -0.0008]], "relaxed_in": "rev-vdW-DF2", "starting_structure": "a calculated one from the Materials Project", "before_relaxation": {"space_group": "P3_1", "cell": {"a": 10.846, "c": 7.681}, "sites": [["Cs", "3a", 0.099, 0.2217, 0], ["Cs", "3a", 0.1089, 0.5537, 0.3512], ["Cs", "3a", 0.4451, 0.2305, 0.3765], ["N", "3a", 0.0977, 0.8997, 0.1348], ["N", "3a", 0.136, 0.5983, 0.8257], ["N", "3a", 0.4677, 0.2278, 0.9083], ["O", "3a", 0.0091, 0.2324, 0.4275], ["O", "3a", 0.0718, 0.8179, 0.2624], ["O", "3a", 0.0745, 0.4668, 0.8003], ["O", "3a", 0.103, 0.6503, 0.9523], ["O", "3a", 0.1097, 0.1049, 0.3781], ["O", "3a", 0.2337, 0.6821, 0.7225], ["O", "3a", 0.4222, 0.3107, 0.9466], ["O", "3a", 0.4229, 0.1486, 0.7768], ["O", "3a", 0.561, 0.224, 0.0044]]}}, "notes_on_the_results": {"notes": ["Relaxed CsNO₃: space group P3_1, 45 atoms in the primitive cell, 17.37 Å³ per atom, 3.73 g/cm³", "Neighbours: Cs1 and Cs3 have 12 O at 3.11 to 3.58 Å [more O from 4.15 Å]. Cs2 has 11 O at 3.12 to 3.53 Å [1 more O at 3.73 Å]. N1, N2 and N3 have 3 O at 1.25 to 1.28 Å. O1, O2, O4, O5, O6, O7, O8 and O9 have 1 N at 1.26 to 1.28 Å and 4 Cs at 3.11 to 3.58 Å. O3 has 1 N at 1.25 Å and 3 Cs (1 at 3.13, 1 at 3.21 and 1 at 3.53 Å). The shortest Cs–N distance is 3.58 Å.", "Formation energy: −1.122 eV per atom, from bcc Cs (space group Im-3m), N₂ molecules and O₂ molecules.", "Magnetism: no moments survive from a start with parallel spins.", "Band gap (rev-vdW-DF2): 3.36 eV, indirect, from Γ to L. The least direct gap is 3.38 eV, at L."]}, "run_times": {"this_calculation": ["The learned potential PET-MAD, first guess at the structure, which DFT may not use (45 atoms): 22 s on 4 vCPUs (Intel Xeon).", "VASP, rev-vdW-DF2 single point, 2 runs (45 atoms): 2.6 min (9 k-points, spin-polarised, light settings) and 7.5 min (36 k-points) on 32 vCPUs (AMD EPYC).", "The learned potential PET-OMat, finite-difference Hessian to precondition DFT's relaxation (45 atoms): 17 s on 4 vCPUs (AMD EPYC).", "VASP, rev-vdW-DF2 relaxation (45 atoms, 9 k-points, 4 steps): 8.2 min on 32 vCPUs (Intel Xeon).", "VASP, rev-vdW-DF2 single point with band energies (45 atoms, 12 k-points, bands at 29 k-points): 14 min on 32 vCPUs (AMD EPYC).", "Together these used 18 vCPU-hours."]}}